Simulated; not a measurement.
{"fragment": "COOH", "formula": "CHO2", "covered_by": "(Cp)*, 3 in the cell, or 1.6 a nm²", "abbreviations": {"Cp": "cyclopentadienyl, C5H5"}, "face": "Ir(211)", "about": "Part of a network of reactions for the thermal atomic layer deposition of Ir on itself. The slab was cut from the crystal at rev-vdW-DF2's lattice (a = 3.859 Å), and is 8.5 Å thick, with its lowest 50% of atoms held. It has (111) terraces three atoms wide, between (100) steps. In rev-vdW-DF2's tests of this slab with Cl, CO and an adatom, a finer k-mesh than the energies' moved an energy of adsorption by up to 0.008 eV (0.4%), a wider cell (where the site was the same) by 0.009 eV (0.5%), and more held layers by 0.02 eV (1.2%), where the percentages are of those energies' mean size.", "method": "Plane-wave PAW DFT in our DFT code. rev-vdW-DF2 made the structures and vibrations, from starts that learned potentials proposed, and r²SCAN+rVV10, optB88-vdW and RPBE are single points on those structures. optB88-vdW is close kin to rev-vdW-DF2, so their agreement shows little. RPBE has no dispersion, so it binds large fragments too weakly, to the slab and to each other. A star marks what is adsorbed. Energies are electronic, with no zero-point energy unless they say so. PET-MAD ran with D3 dispersion. The slab is Ir120, with its lowest 60 atoms held, in a cell of 1.82 nm² by 25 Å, with a dipole correction. Its k-mesh is 2×2 shifted for structures and 2×2 shifted for energies, which are extrapolated from a Gaussian smearing of 0.2 eV. Each energy had a search for lower electronic states. rev-vdW-DF2's also tested for a magnet, and the other methods have spin only where it found one. In a bond or a structure the slab's atoms are marked (s) and the layer's (l), and z is from the slab's highest atom under the layer alone. Atoms count as bonded within 1.22 times the sum of their covalent radii plus 0.1 Å, and hollows of different stacking aren't told apart. Wavenumbers are with the slab held still, so by the reduced mass the stretch of a bond to one of its atoms is too low, by up to about half where that atom is much the lighter. The layer is held still too, so the stretch of a heavy atom's bond to one of its light atoms can be several times too low. The layer's copies are spectators, and whatever the equation names is added to them. Every structure has that same count, which stay whole on the slab but are arranged anew, and its energy is taken against the layer alone, as its own search arranged it, which needn't be the lowest way. What is added can squeeze the spectators into the rest of a small cell, which can cost more than on a wide face at this coverage. Only a metal atom that is added, bare or in a complex, may bond to spectators, and not if one of its ligands is their like. Any other bond to one counts as another species, and so as another step. Whether such a layer would form, or last at a process's temperature, isn't tested here.", "the_layer_alone_in_rev-vdW-DF2": {"copies_by_their_bonds": {"C to 1 Ir (×5)": 3}}, "known_errors": ["Against 9 binding energies of H, O and small molecules on Ru, Rh and Ir, derived from measurements, the mean absolute error was 0.33 eV (29% of the mean size) in rev-vdW-DF2, 0.49 (43%) in r²SCAN+rVV10, 0.33 (29%) in optB88-vdW and 0.29 (25%) in RPBE. In rev-vdW-DF2, all of them were too strong. RPBE's error is mostly that of NH₃ and two alkanes, which it binds too weakly or not at all. In rev-vdW-DF2, 7 differences between them of over 0.2 eV (0.61 on average) were 25% off, and 100% had the right sign. So rev-vdW-DF2 missed our pass mark (0.2 eV and 25%, with differences under 50% off and 85% right in sign). Trends between faces are barely tested. No measured case had a halogen, a precursor or a large ligand, or was on Mo or a compound.", "That check is of clean faces. Among spectators only two values were checked, water's binding among O on Ru and CO's barrier to burning among O on Rh (with 0.44 of a layer, against the measured 0.5), and the mean absolute error was 0.18 eV (20% of the mean size) in rev-vdW-DF2, 0.33 (37%) in r²SCAN+rVV10, 0.18 (21%) in optB88-vdW and 0.27 (30%) in RPBE. These are too few for a pass.", "A lower arrangement may exist. A fragment that is no step's reactant has seldom had such a start.", "Of 161 random states and tops on covered faces, a search twice as long from another seed found one lower by over 0.1 eV for 29 (18%), by 1.12 eV at most, and only a higher one for 25. It found one for 1 of the 2 that had none.", "In 14 random cases with no spin in the narrower cells, VASP's r²SCAN+rVV10 gave the saddles' heights over their two ends within 0.008 eV of this program's on average (1.0% of their mean size), and 0.04 eV at worst."], "search": "The learned potential PET-MAD relaxed 66 starts, and then 32 changes to the lowest. Some were set aside, as it bonded to a spectator (5 starts); it broke up (1 start). Another learned potential relaxed the lowest again. DFT relaxed 4 of the proposed structures.", "reaction": "2 H2O(g) + CH4(g) → COOH* + 3.5 H2(g)", "its_energy_eV": {"covered": {"rev-vdW-DF2": 0.55, "r²SCAN+rVV10": 0.59, "optB88-vdW": 0.49, "RPBE": 1.3, "range": "0.81 eV, 111% of their mean size (0.10 eV without RPBE)", "signs": "agree"}, "clean": {"rev-vdW-DF2": 0.61, "r²SCAN+rVV10": 0.66, "optB88-vdW": 0.56, "RPBE": 1.33}}, "rise_from_the_clean_face_eV": {"rev-vdW-DF2": -0.06, "r²SCAN+rVV10": -0.06, "optB88-vdW": -0.07, "RPBE": -0.02, "range": "0.05 eV, of values near zero (0.01 eV without RPBE)", "signs": "too near zero to tell"}, "in_rev-vdW-DF2": {"bonded": "O to 1 Ir; C to 1 Ir", "bonded_on_the_clean_face": "O to 1 Ir; C to 1 Ir", "bonds_to_the_slab_Å": {"O1–Ir(s)": [2.13], "C2–Ir(s)": [1.98]}, "own_bonds_Å": {"O1–C2": 1.28, "C2–O3": 1.34, "O3–H4": 0.98}, "bader_charge_e": -0.36, "bader_charges_e": {"O1": -1.07, "C2": 1.21, "O3": -1.08, "H4": 0.57}, "work_function_eV": {"the_layer_alone": 4.24, "with_it": 4.34}, "wavenumbers_cm-1": "37 115 165 286 381 522 600 707 1111 1224 1404 3539", "to_the_nearest_spectators_Å": ["O1–H(l) 3.18", "O1–H(l) 4.02", "C2–H(l) 4.37"], "structure_Å": "O1 0.00 0.00 1.91; C2 0.29 -1.23 1.73; O3 0.68 -1.88 2.84; H4 0.88 -2.80 2.56; Ir(s) -0.33 0.63 -0.10; Ir(s) 0.20 -2.03 -0.07; H(l) -2.22 2.27 2.11; H(l) 2.94 2.75 1.84; H(l) -3.93 -2.38 1.54"}, "notes": ["Some of the clean face's values are from a cell of another width."], "run_times": ["a search for a fragment's layers with the learned potential PET-MAD (220 atoms): 7,544 s on 16 vCPUs (AMD EPYC).", "anneals by molecular dynamics, and relaxations with a learned potential, and not DFT (150 atoms): 92 s on one shared H100.", "relaxations with a learned potential, and not DFT, 2 runs (150 to 154 atoms): 2 s each on one shared H100.", "rev-vdW-DF2 relaxation of a slab in our DFT code, 8 runs (150 to 154 atoms): 284 to 1,782 s each on 16 vCPUs (AMD EPYC, Intel Xeon).", "rev-vdW-DF2 single point on a slab in our DFT code, with a search for lower electronic states, 4 runs (150 to 154 atoms): 77 to 819 s each on 16 vCPUs (AMD EPYC, Intel Xeon).", "a search for a fragment's poses with the learned potential PET-MAD (124 atoms): 957 s on 16 vCPUs (Intel Xeon).", "a search for a fragment's poses among spectators with the learned potential PET-MAD (154 atoms): 734 s on 16 vCPUs (Intel Xeon).", "r²SCAN+rVV10 single point on a slab in our DFT code, with a search for lower electronic states, 2 runs (150 to 154 atoms): 275 to 365 s each on 16 vCPUs (AMD EPYC).", "optB88-vdW single point on a slab in our DFT code, with a search for lower electronic states, 2 runs (150 to 154 atoms): 102 to 316 s each on 16 vCPUs (AMD EPYC, Intel Xeon).", "RPBE single point on a slab in our DFT code, with a search for lower electronic states, 2 runs (150 to 154 atoms): 76 to 84 s each on 16 vCPUs (AMD EPYC).", "rev-vdW-DF2 force constants of an adsorbate by finite differences in our DFT code (154 atoms): 3,287 s on 16 vCPUs (Intel Xeon)."]}